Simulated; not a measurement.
{"formula": "Nb3AlC2", "space_group": "P6_3/mmc", "property": "vacancy", "of": {"defect": "C vacancy", "charge": 0}, "method": {"name": "r²SCAN supercell, relaxed in a fixed cell", "program": "dft", "known_error": "In 25 pure metals the vacancy's energy was 0.3 eV from the measured one on average and up to 1.1 eV off; no alloy or metallic compound was checked, and of magnetic compounds only two oxides, whose O vacancies were 0.3 and 0.9 eV too high."}, "notes": ["It is in a supercell of 108 atoms that repeats every 9.3 Å.", "In the compound the chemical potential of C is at most its element's, and wherever it is lower, the vacancy costs less by as much."], "structure": {"cell": {"a": 3.113, "c": 19.222}, "sites": [["Nb", "2a", 0, 0, 0], ["Nb", "4f", "1/3", "2/3", 0.1335], ["Al", "2b", 0, 0, 0.25], ["C", "4f", "1/3", "2/3", 0.5688]], "relaxed_in": "r²SCAN", "starting_structure": "a calculated one from the Materials Project"}, "values": {"formation_energy_with_its_atom_put_in_its_element_eV": 1.47, "the_same_with_no_atom_moved_eV": 1.64, "element_as": "graphite (space group P6_3/mmc)", "change_of_net_moment_muB": 0.0}, "ground_state": {"method": "r²SCAN", "program": "dft", "energy_above_hull_meV_per_atom": 0, "magnetic_order": "none"}, "notes_on_the_results": {"notes": ["Relaxing moves the nearest atoms: 6 Nb by 0.02 Å outwards on average.", "A learned potential (PET-OMat) gave DFT its first guess, and found no other low minimum by pushing the atoms around this vacancy."]}, "run_times": {"this_property": ["The learned potential PET-OMat, relaxations of a supercell with a vacancy (107 atoms, 1 defect position): 34 s on 16 vCPUs (Intel Xeon).", "r²SCAN relaxation in a fixed cell, 2 runs (18 k-points): 77 s (108 atoms, 4 steps) and 98 s (107 atoms, 6 steps) on 16 vCPUs (Intel Xeon).", "r²SCAN single point, 3 runs (107 atoms): from 2.7 min (18 k-points, spin-polarised) to 3.4 min (108 k-points) on 16 vCPUs (Intel Xeon), summing to 8.8 min.", "r²SCAN single point, 3 runs: from 13 s (12 atoms, 972 k-points) to 4.7 min (107 atoms, 18 k-points) on 4 vCPUs, summing to 5.2 min.", "Together these used 3.6 vCPU-hours.", "Its runs, timed or not, include those on the perfect crystal, but not any shared ones behind its element's energy."]}}